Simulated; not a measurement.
{"formula": "Mg(ClO3)2·2H2O", "space_group": "P2_1/c", "property": "electric field gradients and quadrupole couplings", "method": {"name": "r²SCAN+rVV10", "program": "dft", "known_error": "In our tests on 74 crystals, 83 quadrupole couplings of various elements lay typically 10% from the measured ones, and within 25% four times in five, though small ones can be far off."}, "notes": ["The gradients are for atoms at rest. Vzz is the tensor's principal value of largest size. A coupling is the size of eQVzz/h, for the isotope's tabulated quadrupole moment Q (Stone, IAEA, INDC(NDS)-0833, 2021). A site's number counts its element's sites in the structure's order.", "Our tests had no ²H. Where water or a CH₃, NH₃ or NH₄ group turns, a measured coupling is an average, and can be far smaller.", "The remaining notes are on the crystal's structure and ground state.", "The gap in r²SCAN+rVV10 is typically 20 to 30% too narrow, by our tests."], "values": {"sites": {"Mg": {"Vzz_1e21_V_per_m2": -0.93, "asymmetry": 0.24, "isotope": "25Mg", "quadrupole_coupling_size_MHz": 4.49, "highest_NQR_line_MHz": 1.33}, "H1": {"Vzz_1e21_V_per_m2": 3.81, "asymmetry": 0.13, "isotope": "2H", "quadrupole_coupling_size_MHz": 0.263, "highest_NQR_line_MHz": 0.206}, "H2": {"Vzz_1e21_V_per_m2": 3.61, "asymmetry": 0.14, "isotope": "2H", "quadrupole_coupling_size_MHz": 0.249, "highest_NQR_line_MHz": 0.196}, "Cl": {"Vzz_1e21_V_per_m2": -30.2, "asymmetry": 0.05, "Vzz_axis": "at 66° to its shortest bond (to O)", "isotope": "35Cl", "quadrupole_coupling_size_MHz": 59.6, "highest_NQR_line_MHz": 29.8}, "O1": {"Vzz_1e21_V_per_m2": 19.3, "asymmetry": 0.14, "isotope": "17O", "quadrupole_coupling_size_MHz": 12.0, "highest_NQR_line_MHz": 3.58}, "O2": {"Vzz_1e21_V_per_m2": 19.1, "asymmetry": 0.07, "isotope": "17O", "quadrupole_coupling_size_MHz": 11.8, "highest_NQR_line_MHz": 3.55}, "O3": {"Vzz_1e21_V_per_m2": -14.8, "asymmetry": 0.69, "isotope": "17O", "quadrupole_coupling_size_MHz": 9.17, "highest_NQR_line_MHz": 2.56}, "O4": {"Vzz_1e21_V_per_m2": 18.7, "asymmetry": 0.03, "isotope": "17O", "quadrupole_coupling_size_MHz": 11.6, "highest_NQR_line_MHz": 3.47}}}, "structure": {"cell": {"a": 6.223, "b": 5.328, "c": 9.78, "beta": 97.26}, "sites": [["Mg", "2a", 0, 0, 0], ["H", "4e", 0.2686, 0.1455, 0.4174], ["H", "4e", 0.3868, 0.2381, 0.0507], ["Cl", "4e", 0.2444, 0.6683, 0.2579], ["O", "4e", 0.0351, 0.6971, 0.3188], ["O", "4e", 0.1978, 0.7602, 0.6099], ["O", "4e", 0.269, 0.2078, 0.9767], ["O", "4e", 0.3939, 0.6384, 0.827]], "relaxed_in": "r²SCAN+rVV10", "starting_structure": "a calculated one from the Materials Project"}, "ground_state": {"method": "r²SCAN+rVV10", "program": "dft", "energy_above_hull_meV_per_atom": 57, "magnetic_order": "none"}, "notes_on_the_results": {"notes": ["Among the atoms of Cl, Vzz lies along 2 different directions.", "By Löwdin's projections, Cl's p orbital along the axis of Vzz holds 1.48 electrons, and the two across it 0.95 each on average. These counts move charge from anions to cations, so they compare only between sites with like neighbours, and to about 0.03 electron. In our tests such counts followed large changes of a gradient, but not always those of about 10%."]}, "run_times": {"this_property": ["r²SCAN+rVV10 single point with electric field gradients (30 atoms, 120 k-points): 11 s on 16 vCPUs (AMD EPYC).", "r²SCAN+rVV10 single point (30 atoms, 120 k-points): 16 s on 16 vCPUs (AMD EPYC).", "Together these used 7.2 vCPU-minutes."]}}